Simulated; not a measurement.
{"formula": "TiVAl", "space_group": "C2/m", "property": "relaxed structure and formation energy", "method": {"name": "r²SCAN", "program": "dft", "known_error": "On magnetic metals in our tests, it missed measured formation enthalpies by 0.08 eV per atom and volumes by 2% on average. Its competing phases and elements may have used any of our builds. Put on one zero, their energies agreed within 0.13 meV per atom in nine of ten, but about one magnetic run in fifty ended in another state."}, "notes": ["A learned potential took the relaxation's first steps, and DFT finished it. No distortion of lower symmetry was looked for, except any that an order of spins or orbitals brings, so the crystal may be unstable against one.", "The hull is built from a list of measured and predicted phases of these elements, in the same method. Most of those were relaxed by a learned potential and then loosely by DFT, which in a few left the potential's cell as it was.", "In our tests the cohesive energies of 22 transition metals missed by 0.4 eV per atom on average, and a compound carries its elements' errors in proportion.", "The states at the Fermi level are averaged over about 0.1 eV.", "The formation energy is relative to ω-Ti (lower in r²SCAN than its usual form), bcc V and fcc Al.", "Our list of phases has no other structure of this formula, so none was compared.", "r²SCAN's large moments on V made several metals' volumes over 5% too large in our tests."], "caution": "Some of these results are doubtful; see the notes after them.", "values": {"formation_energy_eV_per_atom": -0.293, "energy_above_hull_meV_per_atom": 44, "cohesive_energy_eV_per_atom": 4.61, "band_gap_eV": 0.0, "states_at_fermi_level_per_eV_per_atom": 0.5, "unenhanced_sommerfeld_coefficient_mJ_per_K2_per_mol_of_atoms": 1.17, "density_g_per_cm3": 4.44, "volume_Å3_per_atom": 15.69, "magnetic_order": "antiferromagnetic", "kind_of_order_is_decided_in_this_method": true, "net_moment_μB_per_formula_unit": 0.0, "dimensions_of_bonding": 3, "is_polar": false, "nearest_neighbours_Å": {"V–V": 2.56, "Ti–V": 2.65, "V–Al": 2.72}, "neighbours": {"Ti": "6 V (3 at 2.65 to 2.70 and 3 at 3.18 to 3.21 Å), 2 Ti at 2.76 and 2.79 Å and 6 Al at 2.80 to 3.14 Å", "V": "3 V (1 at 2.56 and 2 at 3.31 Å), 6 Ti (3 at 2.65 to 2.70 and 3 at 3.18 to 3.21 Å) and 5 Al at 2.72 to 3.08 Å", "Al": "5 V at 2.72 to 3.08 Å, 3 Al (1 at 2.74 and 2 at 3.22 Å) and 6 Ti at 2.80 to 3.14 Å"}, "lowest_mixture_of_other_formulas": [{"formula": "V3Al", "space_group": "Fm-3m", "share_of_atoms": 0.444, "formation_energy_eV_per_atom": -0.278, "structure_is_from": "our own calculations"}, {"formula": "TiAl", "space_group": "P4/mmm", "share_of_atoms": 0.333, "formation_energy_eV_per_atom": -0.444, "structure_is_from": "the Materials Project"}, {"formula": "Ti3Al", "space_group": "P6_3/mmc", "share_of_atoms": 0.222, "formation_energy_eV_per_atom": -0.296, "structure_is_from": "the Materials Project"}], "energy_above_that_mixture_meV_per_atom": 44}, "structure": {"cell": {"a": 9.221, "b": 4.489, "c": 5.538, "beta": 124.79}, "sites": [["Ti", "4i", 0.0153, 0, 0.2633], ["V", "4i", 0.3426, 0, 0.7669], ["Al", "4i", 0.3304, 0, 0.2538]], "relaxed_in": "r²SCAN", "before_relaxation": {"source": "a calculated one from the Alexandria database", "space_group": "P-1", "cell": {"a": 4.566, "b": 5.023, "c": 5.074, "alpha": 94.15, "beta": 112.08, "gamma": 116.82}, "sites": [["Ti", "2i", 0.2257, 0.261, 0.2435], ["V", "2i", 0.0924, 0.401, 0.7113], ["Al", "2i", 0.4743, 0.1086, 0.7699]]}}, "notes_on_the_results": {"notes": ["The crystal's relaxation began in space group P-1 with 6 atoms in the primitive cell, and ended within 0.03 Å of the higher symmetry of space group C2/m.", "Only some starts reach its moments, and DFT often gives such a metal moments that the real one lacks, so this one's may not be real."]}, "run_times": {"relaxation_and_ground_state": ["The learned potential PET-OMat, first guess at the structure, which DFT may not use (6 atoms): 10 s on 4 vCPUs (AMD EPYC).", "r²SCAN single point, 7 runs (6 atoms): from 13 s (100 k-points, spin-polarised) to 27 s (392 k-points, light settings) on 4 vCPUs (Intel Xeon), summing to 2.0 min.", "r²SCAN single point, 29 runs: from 6 s (6 atoms, 392 k-points, spin-polarised, light settings) to 38 s (12 atoms, 216 k-points, spin-polarised, light settings) on 16 vCPUs, summing to 9.0 min.", "r²SCAN relaxation, 6 runs: from 9 s (6 atoms, 448 k-points, 7 steps) to 90 s (6 atoms, 990 k-points, spin-polarised, 5 steps) on 16 vCPUs, summing to 4.6 min.", "r²SCAN single point with band energies (12 atoms, 528 k-points, bands at 658 k-points, spin-polarised): 89 s on 16 vCPUs (Intel Xeon).", "Together these used 4.2 vCPU-hours."]}}